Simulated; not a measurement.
{"formula": "BaZn2As2", "space_group": "Pnma", "property": "vacancy", "of": {"defect": "Zn vacancy", "site": ["Zn", "4c", 0.099, 0.25, 0.0505], "charge": 0}, "method": {"name": "r²SCAN supercell, relaxed in a fixed cell", "program": "dft", "known_error": "In 25 pure metals the vacancy's energy was 0.3 eV from the measured one on average and up to 1.1 eV off, and five vacancies other than O's in compounds with a gap were 0.2 to 1.1 eV too low; no alloy or metallic compound was checked, and of magnetic compounds only two oxides, whose O vacancies were 0.3 and 0.9 eV too high."}, "notes": ["It is in a supercell of 60 atoms that repeats every 10.0 Å.", "In the compound the chemical potential of Zn is at most its element's, and wherever it is lower, the vacancy costs less by as much.", "This functional tends to spread holes that may really be localised, with a distortion and a deep level, and no starting structure was made to localise a single one.", "Only the neutral defect was calculated, though in a crystal with a gap a charged one may cost less.", "An element's sites are numbered in the order in which the structure lists them."], "caution": "Some of these results are doubtful; see the notes after them.", "values": {"formation_energy_with_its_atom_put_in_its_element_eV": 1.16, "the_same_with_no_atom_moved_eV": 1.56, "element_as": "hcp Zn (space group P6_3/mmc)", "change_of_net_moment_muB": 0.0}, "structure": {"cell": {"a": 10.032, "b": 4.246, "c": 10.874}, "sites": [["Ba", "4c", 0.247, 0.25, 0.3262], ["Zn", "4c", 0.048, 0.25, 0.6172], ["Zn", "4c", 0.099, 0.25, 0.0505], ["As", "4c", 0.3504, 0.25, 0.0399], ["As", "4c", 0.4788, 0.25, 0.6595]], "relaxed_in": "r²SCAN", "starting_structure": "a measured one from the Crystallography Open Database"}, "ground_state": {"method": "r²SCAN", "program": "dft", "energy_above_hull_meV_per_atom": 0, "magnetic_order": "none"}, "notes_on_the_results": {"notes": ["Of the sites that DFT relaxed, the cheapest is Zn2.", "Relaxing moves the nearest atoms: 4 As by 0.05 Å outwards on average.", "The crystal's gap in r²SCAN is 0.54 eV, and the vacancy leaves 2.0 holes in the valence band or near it. Electrons or holes crowd the band of so small a cell, and an estimate of that, 0.35 eV, has been taken off the energy. Even so, the vacancy's energy can lie 0.5 eV from a lone one's.", "A learned potential (PET-OMat) gave DFT its first guesses, and found no other low minimum by pushing the atoms around this vacancy. Eight further starting structures for DFT had a new bond between two of the vacancy's anions. Those gave no clearly lower form. Also relaxed: Zn1, 0.39 eV higher (its largest move is Ba's 0.15 Å).", "The remaining notes are on the crystal's structure and ground state.", "Learned potentials relaxed some other structures of this formula and put them higher, and DFT didn't calculate them, so one may still be lower.", "At its size, the gap in r²SCAN is typically 20 to 40% too narrow, by our tests, and can be under half the real one."]}, "run_times": {"this_property": ["The learned potential PET-OMat, relaxations of a supercell with a vacancy (59 atoms, 2 defect positions): 52 s on 16 vCPUs (AMD EPYC).", "r²SCAN relaxation in a fixed cell, 11 runs (8 k-points): from 32 s (59 atoms, 4 steps) to 66 s (59 atoms, 8 steps) on 16 vCPUs (AMD EPYC), summing to 9.1 min.", "r²SCAN single point, 23 runs (59 atoms): from 20 s (8 k-points) to 93 s (36 k-points) on 16 vCPUs (AMD EPYC), summing to 23 min.", "r²SCAN single point, 2 runs (20 atoms): 31 s (24 k-points) and 40 s (108 k-points) on 4 vCPUs (Intel Xeon).", "Together these used 8.8 vCPU-hours.", "Its runs, timed or not, include those on the perfect crystal, but not any shared ones behind its element's energy."]}}